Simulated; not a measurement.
{"formula": "SrLa2Se4", "space_group": "Fd-3m", "property": "band gap", "method": {"name": "HSE06, without phonons or spin–orbit coupling, but for the values that name the coupling", "program": "dft", "known_error": "In our tests on 150 semiconductors to which it gave 1 to 4 eV, HSE06 missed the measured gap by 0.3 eV on average, and was up to about 1 eV too narrow in ionic ones."}, "caution": "The crystal's structure or ground state is in some doubt; see the notes after the results.", "structure": {"origin_choice": 2, "cell": {"a": 12.594}, "sites": [["Sr", "8a", 0.125, 0.125, 0.125], ["La", "16d", 0.5, 0.5, 0.5], ["Se", "32e", 0.2615, 0.2615, 0.2615]], "relaxed_in": "r²SCAN+rVV10", "starting_structure": "a guess, made by putting other elements into a known structure and scaling its cell"}, "values": {"band_gap_eV": 3.08, "gap_type": "indirect", "valence_top_at": "X", "conduction_bottom_at": "Γ", "least_direct_gap_eV": 3.16, "least_direct_gap_at": "Γ", "band_gap_with_spin_orbit_eV": 3.05}, "ground_state": {"method": "r²SCAN+rVV10", "program": "dft", "energy_above_hull_meV_per_atom": 153, "band_gap_eV": 2.64, "magnetic_order": "none"}, "notes_on_the_results": {"notes": ["The gap with spin–orbit coupling is HSE06's, less the 0.03 eV that the coupling takes from the gap in r²SCAN on this structure.", "The remaining notes are on the crystal's structure and ground state.", "The crystal lies 153 meV per atom above another structure of this formula, one from the Materials Project in space group I-42d."]}, "run_times": {"this_property": ["HSE06 single point with band energies (14 atoms, 3×3×3 k-mesh, bands at 3 k-points): 41 s on 16 vCPUs (AMD EPYC).", "r²SCAN single point, 2 runs (14 atoms): 8 s (3×3×3 k-mesh) and 15 s (5×5×5 k-mesh) on 4 vCPUs (AMD EPYC).", "r²SCAN single point with band energies, 2 runs (14 atoms, 3×3×3 k-mesh): 9 s (bands at 10 k-points) and 30 s (bands at 22 k-points) on 4 vCPUs (AMD EPYC).", "r²SCAN+SOC single point with band energies (14 atoms, 3×3×3 k-mesh, with a search for the band edges over many further k-points): 14 s on 16 vCPUs (AMD EPYC).", "Together these used 19 vCPU-minutes.", "Of these, the runs added for a study of the band edges with spin–orbit coupling (methods run: r²SCAN, r²SCAN+SOC) used 7.9 vCPU-minutes.", "A calculation may also rest on runs that weren't added for it."]}}